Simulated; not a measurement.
{"formula": "Bi2TeS2", "space_group": "R3m", "property": "point defect", "of": {"defect": "F on Te's site"}, "method": {"name": "HSE06 supercell at one k-point, with the atoms held where r²SCAN+rVV10 left them after a search in PBEsol, and corrected for its size", "program": "VASP 6.6.1, with our DFT code for the band gap and the permittivities, and pydefect 0.10.1 for the correction", "known_error": "Twenty donors' levels were 0.13 eV from measured ones on average, but the eight deeper than 0.1 eV were 0.3 off and the worst 1.2."}, "notes": ["Charges from +1 to −1 were calculated, in a supercell of 50 atoms whose images lie 10.9 Å apart. There, at one mean-value k-point, away from Γ, VASP relaxed eleven defect structures with PBEsol, and then, with r²SCAN+rVV10, the best at each charge that the defect held. A relaxation stops, often at its first step in the second functional, once it is predicted to gain under 4 meV more in the first or 8 meV in the second, and that gain is counted. One that runs out of steps may have up to 50 meV left. The size correction (after Kumagai and Oba) uses a static permittivity of 14 to 89 by axis.", "Only the nearest neighbours are listed, so longer bonds may be left out.", "A shallow level's depth isn't the hybrid's own, since the model takes its mass and permittivity from the study in r²SCAN.", "The remaining notes are on the crystal's structure and ground state.", "The ground state's two gaps alone don't show whether spin–orbit coupling has inverted the bands.", "Without spin–orbit coupling, the gap in r²SCAN+rVV10 of a compound of Pb, Bi or Po can be far wider than the real one, as it is in PbTe and Bi₂Te₃.", "With spin–orbit coupling a gap in r²SCAN+rVV10 is usually too narrow, unless the bands are inverted, so it needn't be nearer the real one than the gap without."], "caution": "Some of these results are doubtful; see the notes after them.", "values": {"host_band_gap_eV": 1.16, "stable_charges": [1, 0], "transition_levels": [{"charges": "+1/0", "above_valence_band_eV": 1.16, "below_conduction_band_eV": 0.0, "kind": "shallow donor"}]}, "structure": {"cell": {"a": 4.135, "c": 29.173}, "sites": [["Bi", "3a", 0, 0, 0], ["Bi", "3a", 0, 0, 0.2097], ["Te", "3a", 0, 0, 0.3957], ["S", "3a", 0, 0, 0.6035], ["S", "3a", 0, 0, 0.829]], "relaxed_in": "r²SCAN+rVV10", "starting_structure": "a calculated one, made by putting other elements into a structure from the Materials Project or the Crystallography Open Database and relaxing it with the learned potential PET-OMat"}, "ground_state": {"method": "r²SCAN+rVV10", "program": "our DFT code", "energy_above_hull_meV_per_atom": 21, "magnetic_order": "none"}, "notes_on_the_results": {"notes": ["VASP then ran HSE06 on three of the defect's structures and on the perfect cell, with the atoms held. Those are the states that were stable in r²SCAN or might become so, and the hybrid hasn't tested any other charge. The valence-band top is the perfect cell's highest level, moved by r²SCAN's step from its k-point to the true top, and the gap of 1.2 eV is HSE06's by our DFT code. These values leave out spin–orbit coupling, which narrows the ground state's gap by 0.73 eV.", "As the Fermi level rises through the gap, the defect's charge goes from +1 to 0. (+1/0) is shallow: no deeper state of its electron was found, and a hydrogen-like model with a calculated band mass of 0.28 free-electron masses binds it by under 0.01 eV. No negative state was found to be stable in the gap (though the crossing (+1/−1) lies only 0.20 eV inside the conduction band).", "Counting from the valence-band top, the study from r²SCAN+rVV10's energies, in the same gap, has (+1/0) shallow, under 0.01 eV from the conduction-band bottom by a hydrogen-like model.", "At a charge of +1, it has 3 Bi at 2.49 Å, where Te had 3 Bi at 3.00 Å, and lies 1.2 Å off the site.", "In HSE06 some of the charge is in a band at a charge of 0, so that state is left out.", "These further numbers aren't settled. A state at a charge of 0 isn't counted, since some of the charge is in a band. If it is counted, then by HSE06's own states, at +1, 0 and −1, (+1/0) lies 0.19 eV inside the conduction band. The energy of so spread an electron depends on the cell. At its one k-point, the perfect crystal's lowest empty level lies 0.44 eV above the conduction-band bottom, and the electron gains up to 0.09 eV by exchange with itself."]}, "run_times": {"this_property": ["Our DFT code, r²SCAN single point, 2 runs (5 atoms): 4 s (100 k-points) and 9 s (338 k-points) on 4 vCPUs.", "Our DFT code, r²SCAN single point with band energies, 3 runs (5 atoms): from 5 s (200 k-points, bands at 7 k-points) to 20 s (200 k-points, bands at 104 k-points) on 4 vCPUs (Intel Xeon), summing to 31 s.", "Our DFT code, HSE06 single point with band energies (5 atoms, 121 k-points, bands at 4 k-points): 70 s on 16 vCPUs (Intel Xeon).", "Our DFT code, r²SCAN DFPT Γ-point phonons, permittivity and Born charges with their ground state (5 atoms, 200 k-points, 675-point k-mesh for the density and further k-points of its own for the field's response): 1.7 min on 4 vCPUs (AMD EPYC).", "pydefect, finite-size charge corrections, 13 runs: 2 to 4 s each on 4 vCPUs (AMD EPYC), summing to 35 s.", "Its runs, timed or not, include those on the perfect crystal, and the semilocal search for the defect's structures."]}}